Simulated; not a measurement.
{"property": "XPS core-level shifts at a defect", "host": "wurtzite AlN", "formula": "AlN", "space_group": "P6_3mc", "defect": "an interstitial H next to an interstitial N", "symbol": "H_i–N_i(-2)", "charge": -2, "series": ["Core-level shifts of the host's atoms around an interstitial guest next to an interstitial N in wurtzite AlN"], "method": "Every value is calculated by DFT, and not measured, in the plane-wave PAW program VASP 6.6.1. The cell has 160 sites, on a lattice from r²SCAN in our DFT code, with one mean-value k-point, a cutoff of 410 eV and the PAW files Al_GW, H and N. The start is the lowest state of this charge in an earlier search of many sites, shapes and spins, in r²SCAN and HSE06. Its relaxation is in the meta-GGA r²SCAN, as a closed shell. That state's bonds, charges and core levels are used to choose at most three atoms, within 5.5 Å of the defect. On that structure, r²SCAN, the screened hybrid HSE06 and the GGA PBEsol give each one's binding energy as the difference of two total energies (ΔSCF), without and with a whole core hole. Its electron leaves the cell, the valence electrons relax, and the atoms and the other core electrons are held. The hole has no spin, and there is no spin–orbit coupling. Such an energy holds a constant of the PAW file, so only its shift is given, from a reference in the same supercell. Our own code aligns each cell with the perfect one by its far atoms' core levels, and takes out the potential of a charged defect's images, as Kumagai and Oba's point charges (Phys. Rev. B 89, 195205) in the crystal's calculated static permittivity. Bader charges are from critic2, with the smooth valence density summed in the whole density's basins, so they can differ from all-electron ones. The warm-ups start from neutral atoms' density, which in a charged cell draws a harmless warning from VASP's mixer (BRMIX).", "definitions": "A positive shift is to a higher binding energy. It's that between two peaks of one sample, with one Fermi level, in the limit of few defects. A defect that moves the Fermi level also moves all the peaks together, which isn't counted. A charged defect's own potential is counted, with no screening by free carriers or by a nearby defect of the other sign. The initial-state part is from the Kohn–Sham core level in the ground state, and the screening part is the rest, which is negative where the electrons screen the hole better than at the reference. The final state is the one that an SCF with a closed shell reached, and there are no satellites, widths or intensities. Few atoms lie beside a dilute defect, so a shift doesn't show that its peak could be seen. A small v is a vacancy.", "lab_check": "This method missed its lab check, whose mark was a mean miss of 25%. On 36 shifts of a host's atom with one or two known bonds changed, r²SCAN's mean miss was 0.63 eV, or 56% of the measured shifts' mean size (59% in HSE06 and 52% in PBEsol). Of the 34 that were measured at 0.3 eV or more, it gave 33 the right sign and 1 almost no shift, but it gave the smaller shift of Si–H in silicon the wrong sign. All are lines of O, C, Si, Ge or As, so no metal's line was checked, and none was measured at a lone defect in a bulk crystal. They are of the same bond at a surface, at an interface or in a film, where its strain, screening and charge differ. Our shift was too large in 13 of the 14 where our defect was charged (mostly O–H), and too small in 15 of the 22 where it was neutral. On 6 shifts between two forms of a guest, mostly in heavily doped or implanted samples, r²SCAN's mean miss was 2.55 eV (89%), with every sign right. Most of that miss is from two shifts in SiO₂ between forms of opposite charge, which it made about 2.5 times too large.", "known_error": "In our tests in r²SCAN, a cell about twice as large moved 35 shifts at 16 charged defects by a mean 0.02 eV (1.5% of their mean size) and at most 0.08, and 12 shifts at 6 neutral ones by a mean 0.04 eV (6%) and at most 0.15, at a deep defect in silicon. A cutoff of 600 eV with harder PAW files for the light elements moved 20 shifts by a mean 0.01 eV (0.7%). Like atoms' core levels in the perfect cells differ by up to 0.04 eV, and mostly by under 0.01, so a shift of under 0.1 eV means little. Searching 61 defects again, with three times the random moves, found a lower state at 7 of their 183 stable charges (4%).", "notes": ["H has no core level.", "In our tests on a few gas molecules, the frozen core of this PAW file for Al put two Al 2p shifts a mean 0.15 eV (12%) off all-electron ΔSCF's in PySCF."], "lines": [{"line": "N 1s", "atom": "N2", "which": "part of the defect itself, on no site of N's own or sharing one", "neighbours_in_r²SCAN": "1 N at 1.55 Å and 3 Al at 1.79 to 1.89 Å", "Bader_charge_in_r²SCAN_e": -1.61, "against": "the line of N in the perfect crystal", "shift_eV": {"r²SCAN": -1.51, "HSE06": -1.48, "PBEsol": -1.36}, "agreement_between_methods": "The three methods agree on the sign. They span 0.15 eV, or 10% of their mean size.", "parts_in_r²SCAN_eV": {"initial_state": -1.47, "screening": -0.04}, "alignment_and_images_included_in_r²SCAN_eV": -0.75, "reference_sites_in_r²SCAN": [{"neighbours": "4 Al at 1.89 to 1.90 Å", "Bader_charge_e": -2.4}]}, {"line": "Al 2p", "atom": "Al5", "which": "the Al whose bonds the defect changes most, or one of several such, which is on or near a site of its own, 1.8 Å from the nearest part of the defect", "neighbours_in_r²SCAN": "1 H at 1.76 Å and 4 N at 1.79 to 1.98 Å", "Bader_charge_in_r²SCAN_e": 2.4, "against": "the line of Al in the perfect crystal", "shift_eV": {"r²SCAN": -1.73, "HSE06": -1.73, "PBEsol": -1.69}, "agreement_between_methods": "The three methods agree on the sign. They span 0.04 eV, or 2% of their mean size.", "parts_in_r²SCAN_eV": {"initial_state": -1.61, "screening": -0.12}, "alignment_and_images_included_in_r²SCAN_eV": -0.74, "reference_sites_in_r²SCAN": [{"neighbours": "4 N at 1.89 to 1.90 Å", "Bader_charge_e": 2.4}]}], "structure_in_r²SCAN": {"shape": "One H lies between the sites, with 3 Al at 1.75 to 1.88 Å. One N lies 0.87 Å from a 4-fold site of N, with 1 N at 1.55 Å and 3 Al at 1.79 to 1.89 Å. Those two atoms are 2.41 Å apart. Of the host's other atoms, these have drawn apart: N–Al from 1.89 to 2.87 Å.", "largest_force_eV_per_Å": 0.03, "triplet_above_the_closed_shell_at_this_structure_and_k_point_eV": 4.37, "nearest_and_most_shifted_atoms": {"columns": "atom, x, y and z (Å from the defect's middle), Bader charge (e), and initial-state shift (eV; Al 2p and N 1s) from its own site in the perfect crystal, or for one of the defect's own atoms from its reference", "rows": ["H1 1.021 -0.143 0.628 -0.83 –", "N2 -1.021 0.143 -0.627 -1.61 -1.47", "N3 -0.248 1.489 -0.627 -1.61 -1.46", "Al4 -0.292 -1.238 0.251 +2.40 -1.60", "Al5 1.310 1.547 0.252 +2.40 -1.61", "Al6 -1.957 1.581 0.126 +2.42 -1.27", "Al7 2.602 -1.053 0.189 +2.41 -0.75", "Al8 -0.397 0.681 -2.325 +2.43 -1.19", "N9 2.847 0.711 -0.479 -2.39 -1.23", "N10 1.205 -2.163 -0.476 -2.39 -1.21", "N11 -0.381 -1.198 2.164 -2.39 -1.00", "N12 1.234 1.606 2.167 -2.39 -0.97", "N13 2.746 -1.135 2.104 -2.39 -0.78", "N14 -1.941 -2.149 -0.377 -2.37 -1.32", "Al15 -0.337 0.645 2.639 +2.40 -0.61", "N16 -3.590 0.702 -0.402 -2.39 -1.31", "N17 -2.010 3.444 -0.400 -2.39 -1.28", "N18 1.282 3.429 -0.378 -2.37 -1.30"]}, "primitive_cell_Å": ["3.1071 0.0000 0.0000", "-1.5536 2.6908 0.0000", "0.0000 0.0000 4.9789"], "supercell_matrix": [[-4, 0, 0], [1, -2, 2], [2, 5, 0]], "nearest_image_Å": 12.4}, "run_times": ["r²SCAN relaxation in VASP, with core levels and a triplet's single point (162 atoms): 816 s on 16 vCPUs (AMD EPYC).", "r²SCAN relaxation of the perfect cell in VASP, with core levels (160 atoms): 205 s on 16 vCPUs (AMD EPYC).", "r²SCAN single point in VASP, and its Bader charges in critic2, 2 runs (160 to 162 atoms): 245 to 287 s each on 16 vCPUs (AMD EPYC).", "r²SCAN single points without a core hole and with each, in VASP, from a semilocal warm-up, 3 runs (160 to 162 atoms): 252 to 313 s each on 16 vCPUs (AMD EPYC).", "HSE06 single point without a core hole, in VASP, from a semilocal warm-up, 2 runs (160 to 162 atoms): 627 to 716 s each on 16 vCPUs (AMD EPYC, Intel Xeon).", "HSE06 single point with a core hole, in VASP, from a semilocal warm-up, 4 runs (160 to 162 atoms): 383 to 520 s each on 16 vCPUs (AMD EPYC).", "PBEsol single points without a core hole and with each, in VASP, from a semilocal warm-up, 3 runs (160 to 162 atoms): 89 to 170 s each on 16 vCPUs (Intel Xeon).", "PBEsol single point without a core hole, in VASP, from a semilocal warm-up (160 atoms): 59 s on 16 vCPUs (Intel Xeon)."]}